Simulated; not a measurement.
{"formula": "Sc6Ru7Ga16", "space_group": "Fm-3m", "property": "Raman spectrum", "method": {"name": "harmonic modes at Γ, from force constants by perturbation theory in r²SCAN", "program": "The DFT code, with our own scripts for the modes and their symmetries", "known_error": "In our tests on 8 metals, half of 23 measured Raman lines were met within 2.1%, but three were 13 to 15% off."}, "notes": ["The lines' areas aren't calculated.", "The k-points can move a metal's low modes far: in our tests a denser mesh raised one by half in one metal, and made a large imaginary one real in another."], "caution": "Some of these results are doubtful; see the notes after them.", "values": {"lines_allowed_by_symmetry": 11, "strongest_line_cm-1": null, "strongest_line_percent_of_area": null, "strongest_line_efficiency_1e-9_per_cm_per_sr": null, "total_efficiency_1e-9_per_cm_per_sr": null, "lines": [{"frequency_cm-1": 84, "symmetry": "A1g", "kinetic_energy_and_motion": "Ga 61%, Sc 39%"}, {"frequency_cm-1": 90, "symmetry": "T2g", "kinetic_energy_and_motion": "Ga 86%"}, {"frequency_cm-1": 106, "symmetry": "Eg", "kinetic_energy_and_motion": "Ga 55%, Sc 45%"}, {"frequency_cm-1": 125, "symmetry": "T2g", "kinetic_energy_and_motion": "Ga 90%"}, {"frequency_cm-1": 165, "symmetry": "A1g", "kinetic_energy_and_motion": "Ga 91%"}, {"frequency_cm-1": 172, "symmetry": "T2g", "kinetic_energy_and_motion": "Ga 85%, Sc 15%"}, {"frequency_cm-1": 192, "symmetry": "A1g", "kinetic_energy_and_motion": "Sc 51%, Ga 49%"}, {"frequency_cm-1": 206, "symmetry": "T2g", "kinetic_energy_and_motion": "Ga 88%"}, {"frequency_cm-1": 225, "symmetry": "Eg", "kinetic_energy_and_motion": "Ga 87%"}, {"frequency_cm-1": 232, "symmetry": "Eg", "kinetic_energy_and_motion": "Ga 58%, Sc 42%"}, {"frequency_cm-1": 252, "symmetry": "T2g", "kinetic_energy_and_motion": "Ga 51%, Sc 49%"}], "optical_modes_by_where_symmetry_allows_them": {"Raman": "3A1g + 3Eg + 5T2g", "infrared": "9T1u", "neither Raman nor infrared": "3A2u + 3Eu + 3T1g + 5T2u"}}, "structure": {"cell": {"a": 12.328}, "sites": [["Sc", "24e", 0.2741, 0, 0], ["Ru", "4a", 0, 0, 0], ["Ru", "24d", 0, 0.25, 0.25], ["Ga", "32f", 0.125, 0.125, 0.125], ["Ga", "32f", 0.3455, 0.3455, 0.3455]], "relaxed_in": "r²SCAN", "starting_structure": "a calculated one from the Materials Project"}, "ground_state": {"method": "r²SCAN", "program": "dft", "energy_above_hull_meV_per_atom": 46, "magnetic_order": "none"}, "notes_on_the_results": {"notes": ["In r²SCAN the crystal has no gap, so any laser would be in resonance.", "Its harmonic spectrum, by frozen waves, has a mode of 14i cm⁻¹ at X, so the crystal may distort at 0 K, and all of this is for the undistorted structure."]}, "run_times": {"this_property": ["r²SCAN DFPT Γ-point phonons with their ground state (29 atoms, 6×6×6 k-mesh): 1.7 h on 16 vCPUs (AMD EPYC)."]}}